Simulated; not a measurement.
{"formula": "CeHBrCl", "space_group": "P6_3mc", "property": "Bader charges", "method": {"name": "r²SCAN+rVV10, with Bader's analysis of the density", "program": "our DFT code", "known_error": "In our tests on over 100 crystals, our DFT code's and VASP's mean charges of an element differed by 0.01 e in the median, and by about 0.3 e at most, in perchlorates, where our DFT code's match a calculation with all the electrons."}, "notes": ["A Bader charge is not an oxidation state: in a salt it's usually smaller, and in an alloy it also counts how the atoms share the space.", "Our own script averages the atoms' charges, and gives any maximum of the density on a bond between two like atoms of a non-metal or metalloid to those atoms.", "The remaining notes are on the crystal's structure and ground state.", "r²SCAN leaves the 4f electron of trivalent Ce at the Fermi level, which can make an insulator a metal. A partly filled 4f shell has several states in r²SCAN, and a calculation can end in one that is up to 0.1 eV per atom above the lowest.", "r²SCAN+rVV10 can choose the wrong magnetic order, or give one to a crystal that really has none."], "caution": "The crystal's structure or ground state is in some doubt; see the notes after the results.", "values": {"mean_charges_e": {"Ce": 1.93, "H": -0.58, "Br": -0.64, "Cl": -0.7}, "mean_basin_volumes_Å3": {"Ce": 19.0, "H": 8.0, "Br": 35.1, "Cl": 30.5}}, "structure": {"cell": {"a": 4.002, "c": 13.402}, "sites": [["Ce", "2a", 0, 0, 0], ["H", "2b", "1/3", "2/3", 0.0015], ["Br", "2b", "1/3", "2/3", 0.6465], ["Cl", "2b", "1/3", "2/3", 0.3697]], "relaxed_in": "r²SCAN+rVV10", "starting_structure": "a calculated one from the Open Quantum Materials Database"}, "ground_state": {"method": "r²SCAN+rVV10", "program": "our DFT code", "energy_above_hull_meV_per_atom": 0, "magnetic_order": "antiferromagnetic", "kind_of_order_is_decided_in_this_method": false}, "notes_on_the_results": {"notes": ["The remaining notes are on the crystal's structure and ground state.", "The magnetic order is undecided, since the states that were compared may fill their orbitals differently.", "Relaxing the crystal in its magnetic order failed or led to another order, so its structure is not its own minimum.", "A distortion to a lower symmetry strains the crystal by up to 0.4% and shifts atoms by up to 0.02 Å, which is averaged out in the structure that is given.", "Beside the open 4f shell of trivalent Ce, the gap in r²SCAN+rVV10 usually opens at the 4f levels, and one of this size was typically a third of HSE06's in our tests."]}, "run_times": {"this_property": ["Our DFT code, r²SCAN+rVV10 single point with Bader charges (16 atoms, 112 k-points, spin-polarised): 4.7 min on 16 vCPUs (AMD EPYC)."]}}